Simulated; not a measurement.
{"material": "monolayer HfSe₂ on Ga(010)", "family": "contacts to monolayer semiconductors", "design": {"channel": "HfSe2", "contact": "Ga", "face": null}, "system": "monolayer HfSe₂ on Ga(010)", "channel": "HfSe₂", "contact": "Ga", "contact_structure": "α-gallium", "contact_face": "(010)", "method": "One unstrained sheet on a slab of the contact, relaxed in r²SCAN+rVV10 by our DFT code, with 0.1 eV of Gaussian smearing, from a structure that the learned potential PET-MAD had chosen and relaxed. The free sheet's HSE06 band edges, with spin–orbit shifts from r²SCAN in VASP, are placed by the electrostatic potential at the sheet's innermost atoms. The values are the cells' weighted mean.", "check_against_measurements": {"summary": "Against published spectra of 18 monolayers on clean conductors (such as those of Bruix et al.), hole barriers were 0.20 eV off (root mean square, and 0.64 at worst), and the change from one channel to another 0.13 eV off, while three monolayer transistors' electron barriers (Xing et al. and Liu et al.) were 0.16 to 0.63 eV under the calculated ones. The change from one contact to another is much less sure: in those spectra it was 0.23 eV off, no better than predicting no change (0.20), and in devices, mostly of thicker flakes that were calculated as one sheet, it was 0.34 eV off against 0.42, a gain that rests on one laboratory's series, with only 5 of 14 large calculated changes measured at half their size or more. One more measured contact gave no result, as its relaxation didn't settle. A later comparison, with one spectrum each of MoSSe, WSSe, PtTe₂, phosphorene, arsenene and PbI₂ (such as that of Sakano et al.), was worse: their hole barriers were 0.38 eV off (0.73 for phosphorene), and a change of channel 0.41 eV, against 0.73 for predicting none. Beyond those, only the dichalcogenides of Mo and W, PtSe₂, InSe and GaSe were compared. The other properties, the metallic compounds and most of the other contacts weren't.", "properties": {"electron barrier": {"bar": "missed, with an error of 0.23 eV in a change of contact in spectra, against 0.20 for predicting no change, though it met the bar in devices and, over all the spectra, for a change of channel", "least_change_taken_as_resolved": "0.45 eV"}, "hole barrier": {"bar": "missed, with an error of 0.23 eV in a change of contact in spectra, against 0.20 for predicting no change, though it met the bar in devices and, over all the spectra, for a change of channel", "least_change_taken_as_resolved": "0.45 eV"}}, "failed": {"a barrier's change between two contacts, against spectra": "an error in a change of 0.23 eV, against a bar of 0.40 and 0.20 for predicting no change, though it beat that against devices"}}, "limits": "This is an ideal, clean and static contact to an undoped sheet, unlike a metal that is evaporated straight onto one. The free sheet's edges are moved rigidly, which leaves out the contact's screening of the gap and the mixing of their states. Barriers read from transistors can be far lower. Only pure Fe, Co and Ni have spin, and no charge density wave is looked for, though a contact's free top layer can relax into one. The sheet can shift one thin slab's work function by up to about 0.3 eV.", "caution": "Some of these results are doubtful; see the notes after them.", "definitions": "The electron barrier is the sheet's conduction edge less the Fermi level, and the hole barrier the Fermi level less its valence edge. The spacing is between the two facing planes of atoms. The work of separation parts the two without letting either relax.", "free_sheet": {"structure": "1T", "lattice_A": [3.754, 3.754], "ionisation_energy_eV": 5.908, "electron_affinity_eV": 4.772}, "values": {"electron_barrier_eV": 0.219, "hole_barrier_eV": 0.917, "work_function_of_slab_underside_eV": 4.785, "vacuum_level_change_on_adding_sheet_eV": 0.043, "rigid_work_of_separation_J_per_m2": 0.631, "spacing_between_outer_planes_A": 2.565}, "cells": [{"contact_thickness": "6 planes", "contact_strains": [0.0289, -0.0121], "area_A2": 61.04, "weight": 0.5, "values": {"electron_barrier_eV": 0.211, "hole_barrier_eV": 0.925, "work_function_of_slab_underside_eV": 4.745, "vacuum_level_change_on_adding_sheet_eV": 0.078, "rigid_work_of_separation_J_per_m2": 0.628, "spacing_between_outer_planes_A": 2.569}, "largest_force_eV_per_A": 0.026, "structure_from_learned_potential": {"cell_A": [[-0.0, 6.503, 0.0], [-9.386, -3.251, 0.0], [0.0, 0.0, 28.791]], "symbols": ["Hf", "Se", "Se", "Hf", "Se", "Se", "Hf", "Se", "Se", "Hf", "Se", "Se", "Hf", "Se", "Se", "Ga", "Ga", "Ga", "Ga", "Ga", "Ga", "Ga", "Ga", "Ga", "Ga", "Ga", "Ga", "Ga", "Ga", "Ga", "Ga", "Ga", "Ga", "Ga", "Ga", "Ga", "Ga", "Ga", "Ga", "Ga", "Ga", "Ga", "Ga", "Ga", "Ga", "Ga", "Ga", "Ga", "Ga", "Ga", "Ga"], "positions_A": [[-13.62, 2.428, 20.233], [-13.654, 4.606, 21.773], [-11.79, 3.536, 18.617], [-9.889, 2.458, 20.231], [-9.891, 4.606, 21.791], [-7.999, 3.539, 18.63], [-11.777, 5.675, 20.248], [-11.75, 7.862, 21.776], [-9.877, 6.773, 18.648], [-6.126, 2.463, 20.218], [-6.121, 4.609, 21.78], [-4.226, 3.529, 18.613], [-8.014, 5.67, 20.251], [-8.005, 7.873, 21.758], [-6.15, 6.765, 18.644], [-3.194, 3.23, 16.061], [0.015, -0.071, 15.898], [-6.139, -0.008, 16.042], [-0.654, 3.869, 16.046], [-6.854, 3.915, 15.957], [-3.598, 0.622, 16.062], [-4.662, -1.634, 14.675], [-1.55, 1.602, 14.686], [-7.755, 1.572, 14.713], [-2.17, 5.482, 14.644], [-8.433, -0.978, 14.697], [-5.265, 2.261, 14.677], [-1.564, 4.877, 12.314], [-7.822, -1.626, 12.314], [-4.693, 1.626, 12.314], [-8.354, 2.179, 12.314], [-5.226, -1.072, 12.314], [-2.097, 2.179, 12.314], [-3.129, 0.0, 10.896], [0.0, 3.252, 10.896], [-6.257, 3.252, 10.896], [-0.532, 0.553, 10.896], [-6.79, 0.553, 10.896], [-3.661, 3.805, 10.896], [-9.386, -3.252, 8.482], [-6.257, 0.0, 8.482], [-3.129, 3.252, 8.482], [-6.79, 3.805, 8.482], [-3.661, 0.553, 8.482], [-0.532, 3.805, 8.482], [-1.564, 1.626, 7.0], [-7.822, 1.626, 7.0], [-4.693, -1.626, 7.0], [-8.354, -1.072, 7.0], [-5.226, 2.179, 7.0], [-2.097, 5.43, 7.0]]}, "structure_after_dft": {"cell_A": [[-0.0, 6.503, 0.0], [-9.386, -3.251, 0.0], [0.0, 0.0, 28.791]], "symbols": ["Hf", "Se", "Se", "Hf", "Se", "Se", "Hf", "Se", "Se", "Hf", "Se", "Se", "Hf", "Se", "Se", "Ga", "Ga", "Ga", "Ga", "Ga", "Ga", "Ga", "Ga", "Ga", "Ga", "Ga", "Ga", "Ga", "Ga", "Ga", "Ga", "Ga", "Ga", "Ga", "Ga", "Ga", "Ga", "Ga", "Ga", "Ga", "Ga", "Ga", "Ga", "Ga", "Ga", "Ga", "Ga", "Ga", "Ga", "Ga", "Ga"], "positions_A": [[-13.633, 2.407, 20.231], [-13.648, 4.582, 21.767], [-11.797, 3.517, 18.599], [-9.896, 2.438, 20.225], [-9.899, 4.584, 21.778], [-7.994, 3.529, 18.634], [-11.775, 5.657, 20.232], [-11.756, 7.836, 21.76], [-9.869, 6.755, 18.639], [-6.115, 2.429, 20.222], [-6.125, 4.58, 21.782], [-4.23, 3.513, 18.602], [-8.001, 5.661, 20.264], [-8.018, 7.859, 21.752], [-6.155, 6.747, 18.646], [-3.164, 3.22, 16.085], [0.013, -0.021, 16.047], [-6.152, -0.034, 16.043], [-0.611, 3.869, 16.048], [-6.806, 3.893, 16.016], [-3.606, 0.613, 16.092], [-4.628, -1.666, 14.68], [-1.532, 1.597, 14.7], [-7.773, 1.598, 14.752], [-2.149, 5.494, 14.678], [-8.406, -1.003, 14.725], [-5.253, 2.238, 14.696], [-1.564, 4.877, 12.313], [-7.822, -1.626, 12.313], [-4.693, 1.626, 12.313], [-8.354, 2.179, 12.313], [-5.226, -1.072, 12.313], [-2.097, 2.179, 12.313], [-3.129, 0.0, 10.901], [0.0, 3.252, 10.901], [-6.257, 3.252, 10.901], [-0.532, 0.553, 10.901], [-6.79, 0.553, 10.901], [-3.661, 3.805, 10.901], [-9.386, -3.252, 8.475], [-6.257, 0.0, 8.475], [-3.129, 3.252, 8.475], [-6.79, 3.805, 8.475], [-3.661, 0.553, 8.475], [-0.532, 3.805, 8.475], [-1.564, 1.626, 6.977], [-7.822, 1.626, 6.977], [-4.693, -1.626, 6.977], [-8.354, -1.072, 6.977], [-5.226, 2.179, 6.977], [-2.097, 5.43, 6.977]]}}, {"contact_thickness": "8 planes", "contact_strains": [0.0289, -0.0121], "area_A2": 61.04, "weight": 0.5, "values": {"electron_barrier_eV": 0.227, "hole_barrier_eV": 0.909, "work_function_of_slab_underside_eV": 4.826, "vacuum_level_change_on_adding_sheet_eV": 0.008, "rigid_work_of_separation_J_per_m2": 0.634, "spacing_between_outer_planes_A": 2.561}, "largest_force_eV_per_A": 0.016, "structure_from_learned_potential": {"cell_A": [[-0.0, 6.503, 0.0], [-9.386, -3.251, 0.0], [0.0, 0.0, 32.539]], "symbols": ["Hf", "Se", "Se", "Hf", "Se", "Se", "Hf", "Se", "Se", "Hf", "Se", "Se", "Hf", "Se", "Se", "Ga", "Ga", "Ga", "Ga", "Ga", "Ga", "Ga", "Ga", "Ga", "Ga", "Ga", "Ga", "Ga", "Ga", "Ga", "Ga", "Ga", "Ga", "Ga", "Ga", "Ga", "Ga", "Ga", "Ga", "Ga", "Ga", "Ga", "Ga", "Ga", "Ga", "Ga", "Ga", "Ga", "Ga", "Ga", "Ga", "Ga", "Ga", "Ga", "Ga", "Ga", "Ga", "Ga", "Ga", "Ga", "Ga", "Ga", "Ga"], "positions_A": [[-11.182, 2.424, 23.999], [-11.172, 4.627, 25.507], [-9.317, 3.518, 22.394], [-7.403, 2.432, 23.986], [-7.437, 4.612, 25.522], [-5.574, 3.541, 22.369], [-9.294, 5.721, 23.967], [-9.291, 7.865, 25.531], [-7.393, 6.787, 22.362], [-3.67, 2.462, 23.982], [-3.673, 4.612, 25.539], [-1.783, 3.543, 22.378], [-5.56, 5.681, 23.999], [-5.531, 7.867, 25.528], [-3.657, 6.779, 22.398], [-3.108, 3.162, 19.642], [0.114, -0.03, 19.802], [-6.328, -0.03, 19.821], [-0.592, 3.89, 19.736], [-6.729, 3.864, 19.819], [-3.782, 0.6, 19.796], [-4.678, -1.656, 18.444], [-1.491, 1.557, 18.463], [-7.796, 1.607, 18.431], [-2.165, 5.503, 18.464], [-8.391, -1.007, 18.442], [-5.301, 2.215, 18.414], [-1.564, 4.877, 16.079], [-7.822, -1.626, 16.079], [-4.693, 1.626, 16.079], [-8.354, 2.179, 16.079], [-5.226, -1.072, 16.079], [-2.097, 2.179, 16.079], [-3.129, 0.0, 14.683], [0.0, 3.252, 14.683], [-6.257, 3.252, 14.683], [-0.532, 0.553, 14.683], [-6.79, 0.553, 14.683], [-3.661, 3.805, 14.683], [-9.386, -3.252, 12.311], [-6.257, 0.0, 12.311], [-3.129, 3.252, 12.311], [-6.79, 3.805, 12.311], [-3.661, 0.553, 12.311], [-0.532, 3.805, 12.311], [-1.564, 1.626, 10.893], [-7.822, 1.626, 10.893], [-4.693, -1.626, 10.893], [-8.354, -1.072, 10.893], [-5.226, 2.179, 10.893], [-2.097, 5.43, 10.893], [-7.822, -1.626, 8.482], [-4.693, 1.626, 8.482], [-1.564, 4.877, 8.482], [-5.226, -1.072, 8.482], [-2.097, 2.179, 8.482], [-8.354, 2.179, 8.482], [-9.386, 0.0, 7.0], [-6.257, 3.252, 7.0], [-3.129, 0.0, 7.0], [-6.79, 0.553, 7.0], [-3.661, 3.805, 7.0], [-0.532, 0.553, 7.0]]}, "structure_after_dft": {"cell_A": [[-0.0, 6.503, 0.0], [-9.386, -3.251, 0.0], [0.0, 0.0, 32.539]], "symbols": ["Hf", "Se", "Se", "Hf", "Se", "Se", "Hf", "Se", "Se", "Hf", "Se", "Se", "Hf", "Se", "Se", "Ga", "Ga", "Ga", "Ga", "Ga", "Ga", "Ga", "Ga", "Ga", "Ga", "Ga", "Ga", "Ga", "Ga", "Ga", "Ga", "Ga", "Ga", "Ga", "Ga", "Ga", "Ga", "Ga", "Ga", "Ga", "Ga", "Ga", "Ga", "Ga", "Ga", "Ga", "Ga", "Ga", "Ga", "Ga", "Ga", "Ga", "Ga", "Ga", "Ga", "Ga", "Ga", "Ga", "Ga", "Ga", "Ga", "Ga", "Ga"], "positions_A": [[-11.172, 2.408, 24.0], [-11.188, 4.609, 25.49], [-9.326, 3.5, 22.378], [-7.423, 2.404, 23.97], [-7.435, 4.585, 25.502], [-5.582, 3.52, 22.339], [-9.29, 5.683, 23.958], [-9.297, 7.834, 25.522], [-7.403, 6.771, 22.338], [-3.68, 2.44, 23.97], [-3.685, 4.59, 25.517], [-1.786, 3.533, 22.376], [-5.563, 5.656, 23.974], [-5.543, 7.838, 25.498], [-3.654, 6.759, 22.378], [-3.104, 3.202, 19.77], [0.096, -0.069, 19.79], [-6.3, -0.047, 19.837], [-0.555, 3.868, 19.786], [-6.747, 3.862, 19.834], [-3.746, 0.61, 19.79], [-4.656, -1.667, 18.459], [-1.504, 1.57, 18.494], [-7.76, 1.57, 18.44], [-2.148, 5.484, 18.483], [-8.391, -1.015, 18.458], [-5.285, 2.239, 18.442], [-1.564, 4.877, 16.093], [-7.822, -1.626, 16.093], [-4.693, 1.626, 16.093], [-8.354, 2.179, 16.093], [-5.226, -1.072, 16.093], [-2.097, 2.179, 16.093], [-3.129, 0.0, 14.704], [0.0, 3.252, 14.704], [-6.257, 3.252, 14.704], [-0.532, 0.553, 14.704], [-6.79, 0.553, 14.704], [-3.661, 3.805, 14.704], [-9.386, -3.252, 12.313], [-6.257, 0.0, 12.313], [-3.129, 3.252, 12.313], [-6.79, 3.805, 12.313], [-3.661, 0.553, 12.313], [-0.532, 3.805, 12.313], [-1.564, 1.626, 10.899], [-7.822, 1.626, 10.899], [-4.693, -1.626, 10.899], [-8.354, -1.072, 10.899], [-5.226, 2.179, 10.899], [-2.097, 5.43, 10.899], [-7.822, -1.626, 8.486], [-4.693, 1.626, 8.486], [-1.564, 4.877, 8.486], [-5.226, -1.072, 8.486], [-2.097, 2.179, 8.486], [-8.354, 2.179, 8.486], [-9.386, 0.0, 6.972], [-6.257, 3.252, 6.972], [-3.129, 0.0, 6.972], [-6.79, 0.553, 6.972], [-3.661, 3.805, 6.972], [-0.532, 0.553, 6.972]]}}], "notes_on_the_results": {"known_limit": "For monolayer HfSe₂ on Ga(010), the barriers depend on where in the sheet its HSE06 edges are lined up. If r²SCAN+rVV10's potential is read at the face that is away from the contact, in place of the innermost atoms, the electron barrier is about 0.18 eV lower, and the hole barrier as much higher, which is 16% of the sheet's gap. Which reading is the better is untested here, so that is an uncertainty, and not a correction. Both come from the same runs of our DFT code, and differ because the contact doesn't shift the potential evenly through the sheet.", "notes": ["in the slab's own method the sheet's conduction edge lies at +0.05 eV from the Fermi level, so with 0.1 eV of smearing electrons enter that band and hold the Fermi level there; the electron barrier uses HSE06's edge with its spin–orbit shift, which lies at +0.17 eV from that one"]}, "run_times": ["starting structure from the learned potential PET-MAD, 2 runs (51 to 63 atoms): 57 to 77 s each on 16 vCPUs (AMD EPYC).", "r²SCAN+rVV10 relaxation in our DFT code, 2 runs (51 to 63 atoms): 262 to 427 s each on 16 vCPUs (AMD EPYC).", "r²SCAN+rVV10 single point in our DFT code, 2 runs (51 to 63 atoms): 171 to 174 s each on 16 vCPUs (AMD EPYC).", "r²SCAN+rVV10 single points on the whole and its two parts in our DFT code, 2 runs (51 to 63 atoms): 186 to 228 s each on 16 vCPUs (AMD EPYC)."]}